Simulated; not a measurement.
{"formula": "LaSc(PO4)2", "space_group": "P-3m1", "property": "surface energy and band edges", "of": {"face": "(0 0 0 1)", "termination": "half a plane of LaO2, with P at 1.54 Å beneath it as cut"}, "method": {"name": "r²SCAN on a slab, with HSE06 for the band edges that are marked so", "program": "dft", "known_error": "In our tests on ten faces, ionisation energies were on average 0.4 eV off in HSE06 and 0.8 in r²SCAN, and up to 1.1 and 1.7 too low (MgO), and seven faces' affinities 0.3 and 0.4 eV off on average, and up to 0.9 and 1.2; the surface energy is untested."}, "notes": ["The band edges are the crystal's own, and leave out the face's states in the gap.", "The cut leaves half of one plane on each side, and a face that ends in a whole plane can have very different values.", "The cut breaks 25.9 La–O (2.58 to 2.99 Å) bonds per nm², for the two new faces together.", "The slab is bare and stoichiometric. A learned potential (PET-OMat) chose its cut and starting positions, from which r²SCAN relaxed it, with its middle held. A reconstruction may have been missed.", "The remaining notes are on the crystal's structure and ground state.", "The gap in r²SCAN is typically 20 to 30% too narrow, by our tests."], "caution": "Some of these results are doubtful; see the notes after them.", "structure": {"cell": {"a": 5.171, "c": 6.928}, "sites": [["La", "1a", 0, 0, 0], ["Sc", "1b", 0, 0, 0.5], ["P", "2d", "1/3", "2/3", 0.2259], ["O", "2d", "1/3", "2/3", 0.0059], ["O", "6i", 0.1715, 0.8285, 0.2994]], "relaxed_in": "r²SCAN", "starting_structure": "a calculated one from the Alexandria database", "slab": {"atoms": 72, "thickness_A": 20.8, "surface_cell": {"a": 5.17, "b": 8.96, "gamma": 90.0}}}, "values": {"surface_energy_J_per_m2": 1.0, "ionisation_energy_eV": 5.35, "electron_affinity_eV": 0.9, "ionisation_energy_hse06_eV": 6.13, "electron_affinity_hse06_eV": 0.27, "gap_at_face_eV": 3.8, "empty_surface_states_below_conduction_bottom_eV": 0.65, "tensile_surface_stress_averaged_over_directions_N_per_m": -0.8, "outer_atoms_move_out_from_slab_middle_A": {"O": -0.05, "La": -0.33}}, "ground_state": {"method": "r²SCAN", "program": "dft", "energy_above_hull_meV_per_atom": 62, "magnetic_order": "none"}, "notes_on_the_results": {"notes": ["Relaxed in a learned potential, the crystal itself gains a little by distorting, which may have lowered this surface energy by up to 0.09 J/m²."]}, "run_times": {"this_property": ["The learned potential PET-OMat, first guess at the structure, which DFT may not use (12 atoms): 8 s on 4 vCPUs (Intel Xeon).", "The learned potential PET-OMat, screening and relaxations of candidate slabs, 3 runs (at most 128 atoms): from 4.5 min (1 face) to 14 min (12 faces) on 16 vCPUs, summing to 24 min.", "r²SCAN relaxation in a fixed cell, 6 runs (8 k-points, cell with vacuum): from 19 s (48 atoms, 7 steps) to 2.3 min (72 atoms, 9 steps) on 16 vCPUs, summing to 5.8 min.", "r²SCAN single point, 8 runs (cell with vacuum): from 10 s (48 atoms, 6 k-points) to 45 s (72 atoms, 8 k-points) on 16 vCPUs, summing to 3.0 min.", "r²SCAN single point, 4 runs: from 10 s (12 atoms, 72 k-points) to 29 s (48 atoms, 6 k-points, cell with vacuum) on 4 vCPUs (Intel Xeon), summing to 73 s.", "r²SCAN single point with band energies, 3 runs (72 atoms, cell with vacuum): from 60 s (8 k-points, bands at 18 k-points) to 83 s (12 k-points, bands at 22 k-points) on 16 vCPUs (Intel Xeon), summing to 3.5 min.", "r²SCAN single point with band energies, 2 runs (12 atoms, bands at 1 k-point): 7 s (48 k-points) and 9 s (36 k-points) on 4 vCPUs (Intel Xeon).", "HSE06 single point with band energies (12 atoms, 36 k-points, bands at 1 k-point): 7 s on 16 vCPUs (AMD EPYC).", "HSE06 single point, 3 runs (48 atoms, 6 k-points, cell with vacuum): 59 s to 1.8 min each on 16 vCPUs, summing to 3.8 min.", "Together these used 11 vCPU-hours.", "These runs were for 3 cuts of its faces together."]}}